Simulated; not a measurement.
{"formula": "NiPtAu", "space_group": "I4mm", "property": "relaxed structure and formation energy", "method": {"name": "r²SCAN", "program": "dft", "known_error": "On magnetic metals in our tests, it missed measured formation enthalpies by 0.08 eV per atom and volumes by 2% on average. Its competing phases and elements may have used any of our builds. Put on one zero, their energies agreed within 0.13 meV per atom in nine of ten, but about one magnetic run in fifty ended in another state."}, "notes": ["A learned potential took the relaxation's first steps, and DFT finished it. No distortion of lower symmetry was looked for, except any that an order of spins or orbitals brings, so the crystal may be unstable against one.", "The values with spin–orbit coupling rest on a further run, with no atom moved and the spins started along c. All the others leave it out.", "The hull is built from a list of measured and predicted phases of these elements, in the same method. Most of those were relaxed by a learned potential and then loosely by DFT, which in a few left the potential's cell as it was.", "In our tests the cohesive energies of 22 transition metals missed by 0.4 eV per atom on average, and a compound carries its elements' errors in proportion.", "The states at the Fermi level are averaged over about 0.1 eV.", "The formation energy is relative to ferromagnetic fcc Ni, fcc Pt and fcc Au.", "Our list of phases has no other structure of this formula, so none was compared.", "r²SCAN can give a metal moments that are too large, or that the real one lacks, and can choose the wrong order."], "caution": "Some of these results are doubtful; see the notes after them.", "values": {"formation_energy_eV_per_atom": -0.001, "energy_above_hull_meV_per_atom": 87, "cohesive_energy_eV_per_atom": 4.59, "band_gap_eV": 0.0, "states_at_fermi_level_per_eV_per_atom": 0.77, "unenhanced_sommerfeld_coefficient_mJ_per_K2_per_mol_of_atoms": 1.81, "density_g_per_cm3": 17.13, "volume_Å3_per_atom": 14.56, "magnetic_order": "antiferromagnetic", "kind_of_order_is_decided_in_this_method": false, "net_moment_μB_per_formula_unit": 0.0, "formation_energy_with_spin_orbit_eV_per_atom": -0.003, "band_gap_with_spin_orbit_eV": 0.0, "states_at_fermi_level_with_spin_orbit_per_eV_per_atom": 0.84, "dimensions_of_bonding": 3, "is_polar": true, "nearest_neighbours_Å": {"Ni–Pt": 2.57, "Ni–Au": 2.69}, "neighbours": {"Ni": "4 Pt at 2.57 Å, 4 Au at 2.69 Å and 4 Ni at 2.79 Å [cuboctahedron]", "Pt": "4 Ni at 2.57 Å, 4 Pt at 2.79 Å and 4 Au at 2.91 Å [cuboctahedron]", "Au": "4 Ni at 2.69 Å, 4 Au at 2.79 Å and 4 Pt at 2.91 Å [cuboctahedron]"}, "lowest_mixture_of_other_formulas": [{"formula": "NiPt", "space_group": "P4/mmm", "share_of_atoms": 0.667, "formation_energy_eV_per_atom": -0.132, "structure_is_from": "the Materials Project"}, {"formula": "Au", "share_of_atoms": 0.333}], "energy_above_that_mixture_meV_per_atom": 87}, "structure": {"cell": {"a": 2.794, "c": 11.19}, "sites": [["Ni", "2a", 0, 0, 0], ["Pt", "2a", 0, 0, 0.3535], ["Au", "2a", 0, 0, 0.6626]], "relaxed_in": "r²SCAN", "before_relaxation": {"source": "a calculated one from the Alexandria database", "space_group": "I4mm", "cell": {"a": 2.803, "c": 11.433}, "sites": [["Ni", "2a", 0, 0, 0], ["Pt", "2a", 0, 0, 0.3523], ["Au", "2a", 0, 0, 0.6629]]}}, "notes_on_the_results": {"notes": ["The magnetic order is undecided, since the lowest states are too close to rank with confidence."]}, "run_times": {"relaxation_and_ground_state": ["The learned potential PET-OMat, first guess at the structure, which DFT may not use (3 atoms): 9 s on 4 vCPUs (AMD EPYC).", "r²SCAN single point, 9 runs: from 7 s (3 atoms, 800 k-points, light settings) to 65 s (12 atoms, 200 k-points, spin-polarised, light settings) on 4 vCPUs (Intel Xeon), summing to 4.0 min.", "r²SCAN single point, 5 runs (spin-polarised): from 16 s (12 atoms, 288 k-points, light settings) to 2.4 min (12 atoms, 1,152 k-points) on 16 vCPUs, summing to 3.8 min.", "r²SCAN relaxation (3 atoms, 1,125 k-points, spin-polarised, 5 steps): 36 s on 4 vCPUs (Intel Xeon).", "r²SCAN relaxation, 3 runs (spin-polarised): from 16 s (3 atoms, 4,608 k-points, 5 steps) to 75 s (12 atoms, 300 k-points, 6 steps) on 16 vCPUs, summing to 2.3 min.", "r²SCAN single point with band energies (6 atoms, 2,304 k-points, bands at 241 k-points, spin-polarised): 19 s on 16 vCPUs (AMD EPYC).", "r²SCAN single point with density of states (6 atoms, 363 k-points, 2,904-point k-mesh for the density of states, spin-polarised): 21 s on 16 vCPUs (Intel Xeon).", "r²SCAN+SOC single point with density of states (6 atoms, 363 k-points, 2,904-point k-mesh for the density of states): 44 s on 16 vCPUs (Intel Xeon).", "Together these used 2.3 vCPU-hours."]}}